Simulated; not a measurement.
{"formula": "Sr3Ca2Ga2", "space_group": "C2/m", "property": "plasma frequency and Fermi velocity", "method": {"name": "r²SCAN", "program": "The DFT code and BoltzTraP2 26.3.1", "known_error": "In our tests on 28 metals, its plasma frequencies missed the measured ones by 13% in the median and were mostly too high, most of all in the magnets Fe and FeSn, at 1.7 and 2.6 times the measured."}, "notes": ["BoltzTraP2 interpolated the bands from 558 irreducible k-points. The sums over the Fermi surface are at 300 K, without spin–orbit coupling. The plasma frequency is Drude's, unscreened. All electrons are taken to have one mean free path λ, which isn't calculated. Correlations that make electrons heavier are left out.", "These are the figures of the magnetic order that is given, and can change much with that order."], "caution": "The crystal's structure or ground state is in some doubt; see the notes after the results.", "values": {"plasma_frequency_eV": 2.72, "rms_fermi_velocity_1e5_m_per_s": 4.12, "resistivity_times_mean_free_path_1e-16_ohm_m2": 31.6, "lowest_plasma_frequency_eV": 1.13, "highest_plasma_frequency_eV": 3.7, "resistivity_times_mean_free_path_along_best_axis_1e-16_ohm_m2": 19.6, "resistivity_times_mean_free_path_along_worst_axis_1e-16_ohm_m2": 121, "spin_polarisation_of_current_percent": -26}, "structure": {"cell": {"a": 14.406, "b": 4.136, "c": 9.52, "beta": 113.21}, "sites": [["Sr", "2a", 0, 0, 0], ["Sr", "4i", 0.1221, 0, 0.4382], ["Ca", "4i", 0.3289, 0, 0.1672], ["Ga", "4i", 0.3162, 0, 0.7919]], "relaxed_in": "r²SCAN", "starting_structure": "a calculated one from the Alexandria database"}, "ground_state": {"method": "r²SCAN", "program": "dft", "energy_above_hull_meV_per_atom": 43, "magnetic_order": "ferromagnetic", "kind_of_order_is_decided_in_this_method": false}, "notes_on_the_results": {"notes": ["The plasma frequency is 3.70 eV along b, 2.70 at 5° from a and 1.13 at 5° from the normal to the ab plane, with a root mean square of 2.72.", "The resistivity times λ is 19.6 × 10⁻¹⁶ Ω m² along b, 28.1 at 6° from a and 121 at 6° from the normal to the ab plane, with a harmonic mean of 31.6.", "The mean plasma frequency is 1.65 eV for the majority spin and 2.16 eV for the minority spin, which add in squares. In these sums the two spins have 0.22 and 0.40 states per eV and atom, with root-mean-square velocities of 4.24 and 4.06 × 10⁵ m/s. With one relaxation time, the current's spin polarisation is 26%, in favour of the minority spin.", "The remaining notes are on the crystal's structure and ground state.", "DFT often gives a metal weak moments that the real one lacks, so this one's may not be real."]}, "run_times": {"this_property": ["r²SCAN single point with band energies, 5 runs (7 atoms, 441 k-points, spin-polarised): from 38 s (bands at 86 k-points) to 49 s (bands at 320 k-points) on 16 vCPUs (AMD EPYC), summing to 3.6 min.", "BoltzTraP2, band interpolation and Boltzmann transport, 3 runs (7 atoms, 10 bands): from 5 s (86 irreducible k-points) to 6 s (558 irreducible k-points) on 4 vCPUs (AMD EPYC), summing to 17 s.", "Together these used 59 vCPU-minutes."]}}